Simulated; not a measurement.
{"formula": "Pd9Pt2Au", "space_group": "P4/mmm", "property": "relaxed structure and formation energy", "method": {"name": "r²SCAN", "program": "dft", "known_error": "On alloys and other crystals with few anions or none in our tests, it missed measured formation enthalpies by 0.05 eV per atom and volumes by 1.5% on average. Its competing phases and elements may have used any of our builds. Put on one zero, their energies agreed within 0.13 meV per atom in nine of ten, but about one magnetic run in fifty ended in another state."}, "notes": ["A learned potential took the relaxation's first steps, and DFT finished it. No distortion of lower symmetry was looked for, except any that an order of spins or orbitals brings, so the crystal may be unstable against one.", "The values with spin–orbit coupling rest on a further run, with no atom moved and the spins started along c. All the others leave it out.", "The hull is built from a list of measured and predicted phases of these elements, in the same method. Most of those were relaxed by a learned potential and then loosely by DFT, which in a few left the potential's cell as it was.", "In our tests the cohesive energies of 22 transition metals missed by 0.4 eV per atom on average, and a compound carries its elements' errors in proportion.", "The states at the Fermi level are averaged over about 0.1 eV.", "A label such as Pd1 counts that element's sites, in the structure's order.", "The formation energy is relative to fcc Pd (ferromagnetic in r²SCAN, unlike the real metal; the moments lower that metal by about 10 meV per Pd atom), fcc Pt and fcc Au.", "Our list of phases has no other structure of this formula, so none was compared.", "The magnetic orders were compared without spin–orbit coupling, which is strong on Pt, and can change which is lowest."], "caution": "Some of these results are doubtful; see the notes after them.", "values": {"formation_energy_eV_per_atom": -0.029, "energy_above_hull_meV_per_atom": 7, "cohesive_energy_eV_per_atom": 4.34, "band_gap_eV": 0.0, "states_at_fermi_level_per_eV_per_atom": 1.58, "unenhanced_sommerfeld_coefficient_mJ_per_K2_per_mol_of_atoms": 3.72, "density_g_per_cm3": 14.07, "volume_Å3_per_atom": 15.19, "magnetic_order": "ferromagnetic", "kind_of_order_is_decided_in_this_method": false, "net_moment_μB_per_formula_unit": 3.05, "formation_energy_with_spin_orbit_eV_per_atom": -0.037, "band_gap_with_spin_orbit_eV": 0.0, "dimensions_of_bonding": 3, "is_polar": false, "nearest_neighbours_Å": {"Pd–Pd": 2.76, "Pd–Pt": 2.76, "Pd–Au": 2.78}, "neighbours": {"Pd1": "4 Au at 2.78 Å and 8 Pd at 2.81 Å [cuboctahedron]", "Pd2": "4 Pt at 2.76 Å and 8 Pd (4 at 2.77 and 4 at 2.78 Å) [cuboctahedron]", "Pd3": "8 Pd (4 at 2.76 and 4 at 2.77 Å) and 4 Pt at 2.78 Å [cuboctahedron]", "Pd4": "8 Pd (2 at 2.76, 4 at 2.78 and 2 at 2.81 Å), 2 Pt at 2.77 Å and 2 Au at 2.81 Å [cuboctahedron]", "Pt": "12 Pd (4 at 2.76, 4 at 2.77 and 4 at 2.78 Å) [cuboctahedron]", "Au": "12 Pd (4 at 2.78 and 8 at 2.81 Å) [cuboctahedron]"}, "shortest_distances_of_other_pairs_Å": {"Pt–Pt": 3.87, "Au–Au": 3.93, "Pt–Au": 3.96}, "lowest_mixture_of_other_formulas": [{"formula": "Pd3Pt", "space_group": "Cmmm", "share_of_atoms": 0.5, "formation_energy_eV_per_atom": -0.026, "structure_is_by_analogy": true}, {"formula": "Pd7Pt", "space_group": "Fm-3m", "share_of_atoms": 0.333, "formation_energy_eV_per_atom": -0.015, "structure_is_from": "Alexandria"}, {"formula": "PdAu", "space_group": "I4_1/amd", "share_of_atoms": 0.167, "formation_energy_eV_per_atom": -0.111, "structure_is_from": "our own calculations"}], "energy_above_that_mixture_meV_per_atom": 7}, "structure": {"cell": {"a": 3.93, "c": 11.799}, "sites": [["Pd", "1a", 0, 0, 0], ["Pd", "2e", 0, 0.5, 0.5], ["Pd", "2g", 0, 0, 0.3348], ["Pd", "4i", 0, 0.5, 0.1703], ["Pt", "2h", 0.5, 0.5, 0.336], ["Au", "1c", 0.5, 0.5, 0]], "relaxed_in": "r²SCAN", "before_relaxation": {"source": "a calculated one from the Alexandria database", "space_group": "P4/mmm", "cell": {"a": 3.967, "c": 11.901}, "sites": [["Pd", "1a", 0, 0, 0], ["Pd", "2e", 0, 0.5, 0.5], ["Pd", "2g", 0, 0, 0.3348], ["Pd", "4i", 0, 0.5, 0.1706], ["Pt", "2h", 0.5, 0.5, 0.3367], ["Au", "1c", 0.5, 0.5, 0]]}}, "notes_on_the_results": {"notes": ["The relaxed crystal is itself among the listed phases, one from Alexandria.", "The magnetic order is undecided, since the lowest states are too close to rank with confidence. DFT often gives a metal weak moments that the real one lacks, so this one's may not be real.", "Its states at the Fermi level have no value with spin–orbit coupling, since the ground state and the further runs with it and without it don't all have the same net moment, which may or may not be the coupling's doing.", "Spin–orbit coupling takes its largest spin moment from 0.49 to 0.21 μB."]}, "run_times": {"relaxation_and_ground_state": ["The learned potential PET-MAD, first guess at the structure, which DFT may not use (12 atoms): 14 s on 4 vCPUs (Intel Xeon).", "r²SCAN single point, 15 runs (12 atoms): from 11 s (50 k-points, spin-polarised) to 33 s (243 k-points, spin-polarised, light settings) on 4 vCPUs (AMD EPYC), summing to 6.0 min.", "r²SCAN single point, 4 runs (spin-polarised): from 12 s (12 atoms, 243 k-points, light settings) to 28 s (24 atoms, 98 k-points, light settings) on 16 vCPUs (AMD EPYC), summing to 68 s.", "r²SCAN relaxation, 3 runs (12 atoms): from 9 s (196 k-points, spin-polarised, 4 steps) to 20 s (486 k-points, spin-polarised, 4 steps) on 16 vCPUs (AMD EPYC), summing to 45 s.", "r²SCAN single point with band energies (12 atoms, 486 k-points, bands at 126 k-points, spin-polarised): 25 s on 16 vCPUs (AMD EPYC).", "r²SCAN single point with density of states (12 atoms, 128 k-points, 1,024-point k-mesh for the density of states, spin-polarised): 18 s on 16 vCPUs (AMD EPYC).", "r²SCAN+SOC single point with density of states (12 atoms, 128 k-points, 1,024-point k-mesh for the density of states): 42 s on 16 vCPUs (AMD EPYC).", "Together these used 78 vCPU-minutes."]}}